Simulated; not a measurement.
{"material": "amorphous As₁₃Te₈₇", "family": "selector and phase-change alloys", "design": {"base": "Te", "second": "As", "second_percent": 13, "third": null, "third_percent": 0, "fourth": null, "fourth_percent": 0}, "nominal_atomic_percent": {"As": 13.0, "Te": 87.0}, "method": "One cell of this glass. A learned potential (a NEP) made a melt of about 100 atoms at 1400 K. The DFT code then cooled it on r²SCAN+rVV10's own forces, from 1200 to 300 K at 14 K/ps under 0.3 GPa, at Γ, with large-core PAW datasets, a cutoff of 300 eV, a smearing of 0.15 eV, steps of 12 fs and a loose convergence of the electrons. It then relaxed the atoms and the volume at 0 K, with its usual datasets. One cell's values scatter about the glass's. The load was chosen to bring six trial glasses near their measured densities when a learned potential cooled them. So fast a quench leaves more disorder than a real glass has, and the composition may really crystallise or unmix. The DFT code calculated the cells in r²SCAN+rVV10 at Γ, without spin. A cell counts as relaxed if no force is over 0.15 eV/Å. A learned potential proposes how the ions follow a strain or a field, and directions in which it slides are pinned. That can leave one cell's modulus a fifth too high. The moduli are Voigt's averages, an upper bound. Neighbours are counted within 0.4 Å of the sum of their covalent radii but not across four-membered rings, and their means are over the atoms. The mean bond length averages each kind of bond's median. The formation energy is from the elements' crystals, in the same build and at the same cutoff but on their own k-meshes, with no correction. The electrons' responses are plain r²SCAN's. ε∞ and the Born charges are by perturbation theory, on a shifted 2×2×2 mesh. The spectrum is the DFT code's, of independent electrons on a 2×2×2 mesh, with the empty bands raised by HSE06's shift. Tauc's line is fitted where α is 100,000 to 400,000 per cm. The index is at 1550 nm, from that spectrum alone. The index leaves out the defects' absorption, below the Tauc gap or under 0.25 eV in r²SCAN. From that cut up to the foot of the range of Tauc's fit, or to 0.2 eV above the cut if that is higher, ε₂ is capped by a curve of Tauc's form, (1 − cut/E)², which is scaled to meet the spectrum there, so that ε₂ falls to zero with no step. That shape is a choice. The cut, and the share of ε₂ that the cap keeps, are the whole glass's. A nearly gapless cell's index can be a fifth from the others'. In plain r²SCAN this cell's gap is 0.63 eV at Γ, but 0.24 eV on the spectrum's mesh, so a gap at Γ overstates its band gap.", "check_against_measurements": "None of these values has been checked against measurements.", "atoms_in_the_cell": {"As": 14, "Te": 90}, "density_g_per_cm3": 5.577, "youngs_modulus_gpa": null, "mean_coordination": 2.288, "mean_bond_length_angstrom": 2.768, "formation_energy_ev_per_atom": 0.113, "refractive_index": 5.002, "tauc_gap_ev": 0.471, "bulk_modulus_gpa": null, "shear_modulus_gpa": null, "hse06_gap_between_levels_at_gamma_ev": 0.892, "failures": ["It gave no response to a field. Its gap in r²SCAN is under 0.25 eV, at Γ or on a 2×2×2 mesh, which is too narrow for a response to a field."], "structure_relaxed_by_dft": {"cubic_cell_side_angstrom": 15.511, "positions_angstrom": {"As": [[7.797, 12.86, 4.15], [2.251, 5.539, 2.98], [9.14, 0.724, 11.562], [7.801, 13.383, 1.652], [9.125, 14.546, 7.467], [14.618, 5.7, 9.951], [3.504, 1.362, 8.948], [12.397, 4.561, 4.569], [13.156, 14.214, 9.568], [10.259, 13.354, 1.45], [5.994, 4.011, 9.076], [15.034, 7.841, 6.476], [13.352, 13.424, 11.884], [0.363, 13.387, 12.141]], "Te": [[15.307, 13.618, 14.759], [9.621, 14.62, 4.832], [8.681, 11.158, 13.815], [14.042, 1.262, 5.329], [2.567, 5.935, 0.351], [1.206, 7.215, 9.507], [7.065, 9.106, 4.101], [8.552, 4.855, 14.96], [5.866, 7.052, 2.687], [14.794, 14.869, 3.357], [10.799, 6.514, 10.843], [6.97, 0.64, 7.867], [7.602, 5.99, 12.467], [4.958, 13.633, 7.042], [1.196, 4.262, 12.776], [13.168, 1.19, 10.41], [9.605, 2.757, 9.902], [6.956, 14.406, 14.063], [1.202, 1.94, 6.049], [3.53, 7.493, 12.74], [3.801, 0.37, 11.417], [7.984, 12.216, 7.569], [14.221, 9.909, 14.823], [3.646, 11.268, 6.02], [4.797, 9.603, 13.977], [10.062, 8.787, 13.192], [4.216, 2.571, 5.68], [10.214, 14.07, 10.748], [4.123, 2.777, 13.666], [11.972, 4.569, 1.169], [9.206, 7.147, 0.792], [5.943, 9.021, 6.601], [4.588, 3.478, 2.941], [7.171, 10.902, 0.658], [12.899, 7.575, 9.288], [8.148, 3.416, 5.628], [15.115, 7.395, 0.225], [1.152, 11.328, 0.088], [13.346, 10.828, 11.22], [3.443, 3.896, 9.541], [14.466, 11.058, 8.584], [5.89, 11.358, 11.807], [3.764, 8.657, 1.451], [10.754, 11.725, 7.905], [15.334, 11.198, 5.308], [3.31, 13.138, 1.242], [1.321, 13.427, 4.522], [11.102, 1.023, 14.391], [1.274, 8.817, 11.771], [2.057, 2.014, 15.429], [0.84, 1.263, 8.919], [10.561, 6.501, 4.792], [4.207, 13.842, 14.142], [0.91, 0.449, 11.929], [5.169, 4.799, 0.02], [3.63, 12.379, 10.164], [6.14, 6.604, 9.719], [11.138, 1.499, 2.034], [2.033, 8.241, 5.721], [12.902, 12.442, 4.629], [0.794, 8.048, 2.937], [13.764, 7.624, 4.092], [8.37, 1.006, 2.148], [14.399, 5.82, 12.609], [10.374, 13.77, 14.311], [7.9, 7.151, 7.642], [7.287, 9.636, 10.16], [13.725, 1.072, 13.546], [5.67, 4.82, 6.33], [5.679, 14.412, 4.467], [0.311, 3.807, 3.215], [12.042, 7.297, 0.373], [0.377, 5.369, 6.638], [10.622, 10.779, 1.618], [10.123, 10.097, 10.698], [0.178, 13.584, 8.77], [6.805, 3.404, 11.87], [6.804, 15.303, 10.551], [11.405, 1.673, 8.083], [3.656, 1.043, 1.94], [14.529, 3.654, 0.725], [13.357, 4.162, 7.038], [11.461, 10.257, 5.678], [13.33, 11.144, 1.853], [2.857, 10.326, 8.562], [4.739, 11.171, 2.699], [10.867, 2.309, 4.884], [8.579, 5.099, 3.424], [7.391, 1.45, 15.108], [12.016, 4.205, 11.757]]}}, "notes_on_the_results": {"why_null": "Values of youngs_modulus_gpa, bulk_modulus_gpa and shear_modulus_gpa that aren't known to be sound are left out."}, "run_times": ["melt and quench on a learned NEP in LAMMPS, and an anneal on PET-MAD-S 1.6, of which only 4 hot melts are used here, 6 runs (97 to 104 atoms): 814 to 1,129 s each on 4 vCPUs (Intel Xeon).", "r²SCAN+rVV10 dynamics in the DFT code, for one of a quench's four stages, 16 runs (97 to 104 atoms): 1,786 to 5,974 s each on 16 vCPUs (AMD EPYC, Intel Xeon).", "r²SCAN+rVV10 relaxation, 4 runs (97 to 104 atoms): 235 to 538 s each on 8 vCPUs (AMD EPYC, Intel Xeon).", "r²SCAN+rVV10 elastic constants in the DFT code, with the ions' moves proposed by the learned potential PET-MAD-S 1.6, 4 runs (97 to 104 atoms): 260 to 728 s each on 16 vCPUs (Intel Xeon).", "r²SCAN optical spectrum and HSE06 levels in the DFT code, 4 runs (97 to 104 atoms): 126 to 533 s each on 16 vCPUs (AMD EPYC, Intel Xeon).", "r²SCAN response to a field in the DFT code, with no result as it ran out of memory: 107 s on 16 vCPUs (AMD EPYC).", "r²SCAN response to a field in the DFT code (104 atoms): 835 s on 32 vCPUs (Intel Xeon).", "r²SCAN+rVV10 force constants in the DFT code, along moves proposed by the learned potential PET-MAD-S 1.6, 2 runs (97 to 104 atoms): 173 to 189 s each on 16 vCPUs (AMD EPYC).", "r²SCAN response to a field in the DFT code (97 atoms): 492 s on 16 vCPUs (AMD EPYC)."]}